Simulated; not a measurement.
{"formula": "Ti3AlC", "space_group": "Pm-3m", "property": "dilute substitutional solute", "of": {"solute": "Ga"}, "method": {"name": "r²SCAN supercell, relaxed in a fixed cell and corrected for its strain", "program": "dft", "known_error": "In pure non-magnetic metals, plain r²SCAN missed 22 measured heats of solution by 0.13 eV on average and up to 0.5, 32 changes of volume by 0.6 Å³ and up to 3.8, with transition metals' the worst, and 18 bindings with a vacancy by 0.07 eV and up to 0.2, and all three heats at saturation were 0.3 to 0.7 eV too high; no compound was checked."}, "notes": ["One atom of Ga took the place of one of Al or Ti or C in a supercell of 50 atoms that repeats every 9.3 Å, and the atoms were relaxed in the fixed cell. Each of three unlike sites was calculated.", "Only the kinds of vacancy beside the solute were calculated, and the host's commonest may be another."], "values": {"replaces": "Al", "heat_of_solution_from_its_element_eV": -1.15, "chemical_potential_of_the_replaced_atom_for_that_heat_from_its_element_eV": -0.95, "heat_of_solution_at_saturation_eV": 0.27, "change_of_volume_Å3_per_solute_atom": -1.1, "strongest_binding_with_a_neighbouring_vacancy_eV": 0.12, "that_vacancy_is_of": "Ti"}, "structure": {"cell": {"a": 4.167}, "sites": [["Ti", "3c", 0, 0.5, 0.5], ["Al", "1a", 0, 0, 0], ["C", "1b", 0.5, 0.5, 0.5]], "relaxed_in": "r²SCAN", "starting_structure": "a calculated one from the Materials Project"}, "ground_state": {"method": "r²SCAN", "program": "dft", "energy_above_hull_meV_per_atom": 0, "magnetic_order": "none"}, "notes_on_the_results": {"notes": ["Its heat of solution on Al is −1.15 eV, counted from α-Ga (space group Cmce), so dissolving it gives off heat. That is for the growth of the host that favours the solute most, with a chemical potential, counted from the element at 0 K, of −0.95 eV for Al, in equilibrium with solid Ti₃Al from the Materials Project and solid Ti₃C₂ from Alexandria. The heat would be 1.79 eV on Ti and 3.24 eV on C, in the growth that favours each. So those differences needn't be site preferences. The Ga prefers the site of Al to that of Ti by 3.02 eV where the host is grown poorest in Al or C, and the site of Al to that of Ti by 2.69 eV where it is poorest in Ti. At saturation the heat on Al is 0.27 eV, with chemical potentials, counted from the elements at 0 K, of −1.20 eV for Ga and −0.74 eV for Al, in equilibrium with solid Ti₃GaC from OQMD. That heat depends on how stable solid Ti₃GaC really is, for which only a predicted structure was used. The higher the heat at saturation, the less dissolves.", "With the Ga on Al, relaxing moves the nearest atoms: 12 Ti by 0.01 Å inwards. The Ga stays on the site, and as nearest neighbours has 12 Ti at 2.94 Å. By the cell's stress and the host's bulk modulus, each atom of Ga would shrink the crystal by 1.1 Å³, or 8% of a mean atom's volume. This state has no moments, and no run started with one on the solute.", "On Ti the Ga would change the volume by −1.9 Å³, and has 2 C at 2.01 Å. On C it would change the volume by +23.5 Å³, and has 6 Ti at 2.29 Å.", "Its binding energy with a vacancy of Ti at 2.95 Å is 0.12 eV, so they attract. There the Ga, which is on Al, moves 0.06 Å away from the empty site. With other neighbours it is 0.02 eV for Al at 4.17 Å. Each is counted from the solute and the vacancy in cells of their own, with every cell corrected for its strain. A lone vacancy takes 2.88 eV on Ti and 2.90 eV on Al, in the growth for which the heat of solution is given.", "No site between the atoms was calculated. Each cell was relaxed again after the Ga, or a lone vacancy's neighbour, had been pushed 0.3 Å off its place, so that no symmetry could hold it. That gained no more than 0.02 eV. A lower form may still have been missed. Zero-point motion and the entropy of vibrations are left out."]}, "run_times": {"this_property": ["Choice of a supercell: 2 s on 16 vCPUs (Intel Xeon).", "r²SCAN single point, 17 runs: from 19 s (5 atoms, 2,400 k-points) to 3.7 min (49 atoms, 240 k-points) on 16 vCPUs (AMD EPYC), summing to 25 min.", "r²SCAN relaxation in a fixed cell, 21 runs (3×3×3 k-mesh): from 20 s (50 atoms, 4 steps) to 70 s (50 atoms, 5 steps) on 16 vCPUs (AMD EPYC), summing to 14 min.", "Together these used 10 vCPU-hours.", "Its runs, timed or not, include those on the perfect crystal, but not any shared ones behind its elements' energies and its competing phases."]}}